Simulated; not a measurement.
{"property": "XPS core-level shifts at a defect", "host": "α-Al₂O₃", "formula": "Al2O3", "space_group": "R-3c", "defect": "Mg on a site of Al next to Zr on a site of Al", "symbol": "Mg_Al–Zr_Al(0)", "charge": 0, "series": ["Core-level shifts of Mg in α-Al₂O₃", "Core-level shifts of Zr in α-Al₂O₃", "Core-level shifts of the host's atoms around a guest on a site of Al next to Zr on a site of Al in α-Al₂O₃"], "method": "Every value is calculated by DFT, and not measured, in the plane-wave PAW program VASP 6.6.1. The cell has 190 sites, on a lattice from r²SCAN in our DFT code, with one mean-value k-point, a cutoff of 410 eV and the PAW files Al_GW, Mg_GW, O and Zr_sv. The start is the lowest state of this charge in an earlier search of many sites, shapes and spins, in r²SCAN and HSE06. Its relaxation is in the meta-GGA r²SCAN, as a closed shell. That state's bonds, charges and core levels are used to choose at most three atoms, within 5.5 Å of the defect. On that structure, r²SCAN, the screened hybrid HSE06 and the GGA PBEsol give each one's binding energy as the difference of two total energies (ΔSCF), without and with a whole core hole. Its electron leaves the cell, the valence electrons relax, and the atoms and the other core electrons are held. The hole has no spin, and there is no spin–orbit coupling. Such an energy holds a constant of the PAW file, so only its shift is given, from a reference in the same supercell. Our own code aligns each cell with the perfect one by its far atoms' core levels, and takes out the potential of a charged defect's images, as Kumagai and Oba's point charges (Phys. Rev. B 89, 195205) in the crystal's calculated static permittivity. Bader charges are from critic2, with the smooth valence density summed in the whole density's basins, so they can differ from all-electron ones. The warm-ups start from neutral atoms' density, which in a charged cell draws a harmless warning from VASP's mixer (BRMIX).", "definitions": "A positive shift is to a higher binding energy. It's that between two peaks of one sample, with one Fermi level, in the limit of few defects. A defect that moves the Fermi level also moves all the peaks together, which isn't counted. A charged defect's own potential is counted, with no screening by free carriers or by a nearby defect of the other sign. The initial-state part is from the Kohn–Sham core level in the ground state, and the screening part is the rest, which is negative where the electrons screen the hole better than at the reference. The final state is the one that an SCF with a closed shell reached, and there are no satellites, widths or intensities. Few atoms lie beside a dilute defect, so a shift doesn't show that its peak could be seen. A small v is a vacancy.", "lab_check": "This method missed its lab check, whose mark was a mean miss of 25%. On 36 shifts of a host's atom with one or two known bonds changed, r²SCAN's mean miss was 0.63 eV, or 56% of the measured shifts' mean size (59% in HSE06 and 52% in PBEsol). Of the 34 that were measured at 0.3 eV or more, it gave 33 the right sign and 1 almost no shift, but it gave the smaller shift of Si–H in silicon the wrong sign. All are lines of O, C, Si, Ge or As, so no metal's line was checked, and none was measured at a lone defect in a bulk crystal. They are of the same bond at a surface, at an interface or in a film, where its strain, screening and charge differ. Our shift was too large in 13 of the 14 where our defect was charged (mostly O–H), and too small in 15 of the 22 where it was neutral. On 6 shifts between two forms of a guest, mostly in heavily doped or implanted samples, r²SCAN's mean miss was 2.55 eV (89%), with every sign right. Most of that miss is from two shifts in SiO₂ between forms of opposite charge, which it made about 2.5 times too large.", "known_error": "In our tests in r²SCAN, a cell about twice as large moved 35 shifts at 16 charged defects by a mean 0.02 eV (1.5% of their mean size) and at most 0.08, and 12 shifts at 6 neutral ones by a mean 0.04 eV (6%) and at most 0.15, at a deep defect in silicon. A cutoff of 600 eV with harder PAW files for the light elements moved 20 shifts by a mean 0.01 eV (0.7%). Like atoms' core levels in the perfect cells differ by up to 0.04 eV, and mostly by under 0.01, so a shift of under 0.1 eV means little. Searching 61 defects again, with three times the random moves, found a lower state at 7 of their 183 stable charges (4%).", "notes": ["In our test on one pair of gas molecules, the frozen core of this PAW file for Mg made the Mg 2p shift 13% larger than all-electron ΔSCF's in PySCF."], "lines": [{"line": "Mg 2p", "atom": "Mg1", "which": "the defect's own Mg", "neighbours_in_r²SCAN": "6 O at 1.90 to 2.13 Å", "Bader_charge_in_r²SCAN_e": 1.66, "against": "the line of Mg_Al(-1) in the same crystal", "shift_eV": {"r²SCAN": 0.57, "HSE06": 0.57, "PBEsol": 0.55}, "agreement_between_methods": "The three methods agree on the sign. They span 0.02 eV, or 4% of their mean size.", "parts_in_r²SCAN_eV": {"initial_state": 0.6, "screening": -0.03}, "alignment_and_images_included_in_r²SCAN_eV": 0.44, "reference_sites_in_r²SCAN": [{"neighbours": "6 O at 1.95 to 2.09 Å", "Bader_charge_e": 1.66}]}, {"line": "Zr 3d", "atom": "Zr2", "which": "the defect's own Zr", "neighbours_in_r²SCAN": "6 O at 1.95 to 2.18 Å", "Bader_charge_in_r²SCAN_e": 2.62, "against": "the line of Zr_Al(+1) in the same crystal", "shift_eV": {"r²SCAN": -0.53, "HSE06": -0.53, "PBEsol": -0.51}, "agreement_between_methods": "The three methods agree on the sign. They span 0.02 eV, or 4% of their mean size.", "parts_in_r²SCAN_eV": {"initial_state": -0.54, "screening": 0.01}, "alignment_and_images_included_in_r²SCAN_eV": -0.36, "reference_sites_in_r²SCAN": [{"neighbours": "6 O at 1.98 to 2.15 Å", "Bader_charge_e": 2.63}]}, {"line": "O 1s", "atom": "O5", "which": "the O whose bonds the defect changes most, or one of several such, which is on or near a site of its own, 2.0 Å from the nearest part of the defect", "neighbours_in_r²SCAN": "2 Al at 1.81 to 1.91 Å, 1 Zr at 1.95 Å and 1 Mg at 2.13 Å", "Bader_charge_in_r²SCAN_e": -1.51, "against": "the line of O in the perfect crystal", "shift_eV": {"r²SCAN": -0.09, "HSE06": -0.06, "PBEsol": -0.09}, "agreement_between_methods": "The three methods agree that it's within 0.1 eV of zero. They span 0.03 eV.", "parts_in_r²SCAN_eV": {"initial_state": 0.17, "screening": -0.26}, "alignment_and_images_included_in_r²SCAN_eV": 0.08, "reference_sites_in_r²SCAN": [{"neighbours": "4 Al at 1.86 to 1.97 Å", "Bader_charge_e": -1.67}]}], "structure_in_r²SCAN": {"shape": "One Mg lies on a 6-fold site of Al, with 6 O at 1.90 to 2.13 Å. One Zr lies on a 6-fold site of Al, with 6 O at 1.95 to 2.18 Å. Those two atoms are 2.88 Å apart.", "largest_force_eV_per_Å": 0.02, "nearest_and_most_shifted_atoms": {"columns": "atom, x, y and z (Å from the defect's middle), Bader charge (e), and initial-state shift (eV; Al 2p, Mg 2p, O 1s and Zr 3d) from its own site in the perfect crystal, or for one of the defect's own atoms from its reference", "rows": ["Mg1 0.011 -1.397 0.354 +1.66 +0.60", "Zr2 -0.011 1.398 -0.354 +2.62 -0.54", "O3 -1.011 -2.787 1.147 -1.65 -0.63", "O4 1.778 -1.420 1.135 -1.65 -0.61", "O5 0.866 -0.156 -1.151 -1.51 +0.17", "O6 -1.845 1.563 -1.099 -1.55 +0.53", "O7 -0.757 0.235 1.208 -1.55 -0.11", "O8 0.999 2.970 -1.090 -1.56 +0.49", "O9 0.764 -2.632 -1.122 -1.65 -0.58", "O10 -1.484 -1.283 -1.104 -1.66 -0.34", "O11 1.518 1.493 1.153 -1.59 +0.26", "O12 -0.789 2.778 1.149 -1.60 +0.11", "Al13 0.020 -1.354 -2.368 +2.51 -0.12", "Al14 2.373 -2.661 -0.226 +2.51 -0.16", "Al15 -2.366 -2.659 -0.218 +2.51 -0.10", "Al16 -0.019 1.457 2.488 +2.51 +0.08", "Al17 -0.001 -4.066 -1.909 +2.51 -0.21"]}, "references": {"Mg_Al(-1)": "One Mg lies on a 6-fold site of Al, with 6 O at 1.95 to 2.09 Å.", "Zr_Al(+1)": "One Zr lies on a 6-fold site of Al, with 6 O at 1.98 to 2.15 Å."}, "primitive_cell_Å": ["-4.7596 0.0000 0.0000", "2.3798 -4.1219 0.0000", "-2.3798 1.3740 4.3321"], "supercell_matrix": [[-2, -3, -1], [0, 2, -1], [3, 0, -1]], "nearest_image_Å": 12.7}, "run_times": ["r²SCAN relaxation in VASP, with core levels and a triplet's single point, 3 runs (190 atoms): 739 to 979 s each on 16 vCPUs (AMD EPYC, Intel Xeon).", "r²SCAN relaxation of the perfect cell in VASP, with core levels and Bader charges (190 atoms): 284 s on 16 vCPUs (AMD EPYC).", "r²SCAN single point in VASP, and its Bader charges in critic2, 4 runs (190 atoms): 164 to 226 s each on 16 vCPUs (AMD EPYC, Intel Xeon).", "r²SCAN single points without a core hole and with each, in VASP, from a semilocal warm-up, 4 runs (190 atoms): 305 to 1,212 s each on 16 vCPUs (AMD EPYC, Intel Xeon).", "HSE06 single point without a core hole, in VASP, from a semilocal warm-up, 4 runs (190 atoms): 919 to 1,522 s each on 16 vCPUs (AMD EPYC, Intel Xeon).", "HSE06 single point with a core hole, in VASP, from a semilocal warm-up, 6 runs (190 atoms): 904 to 1,872 s each on 16 vCPUs (AMD EPYC, Intel Xeon).", "PBEsol single points without a core hole and with each, in VASP, from a semilocal warm-up, 4 runs (190 atoms): 229 to 572 s each on 16 vCPUs (AMD EPYC, Intel Xeon).", "PBEsol single point without a core hole, in VASP, from a semilocal warm-up (190 atoms): 63 s on 16 vCPUs (Intel Xeon)."]}